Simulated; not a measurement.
{"formula": "Rb6I3Br2Cl", "space_group": "C2/m", "property": "electric field gradients and quadrupole couplings", "method": {"name": "r²SCAN+rVV10", "program": "dft", "known_error": "In our tests on 74 crystals, 83 quadrupole couplings of various elements lay typically 10% from the measured ones, and within 25% four times in five, though small ones can be far off."}, "notes": ["The gradients are for atoms at rest. Vzz is the tensor's principal value of largest size. A coupling is the size of eQVzz/h, for the isotope's tabulated quadrupole moment Q (Stone, IAEA, INDC(NDS)-0833, 2021). A site's number counts its element's sites in the structure's order.", "Spin–orbit coupling is left out, which can move the gradients at and beside I. In our tests it moved some heavy elements' by next to nothing, and Bi's in Bi₂Se₃ by over half.", "The remaining notes are on the crystal's structure and ground state.", "The gap of a halide in r²SCAN+rVV10 is typically 25 to 35% too narrow, by our tests.", "With spin–orbit coupling a gap in r²SCAN+rVV10 is usually too narrow, so it needn't be nearer the real one than the gap without."], "caution": "Some of these results are doubtful; see the notes after them.", "structure": {"cell": {"a": 21.654, "b": 4.958, "c": 9.944, "beta": 103.46}, "sites": [["Rb", "4i", 0.1588, 0, 0.591], ["Rb", "4i", 0.1709, 0, 0.0735], ["Rb", "4i", 0.4973, 0, 0.2686], ["I", "2a", 0, 0, 0], ["I", "4i", 0.3316, 0, 0.6653], ["Br", "4i", 0.3345, 0, 0.1681], ["Cl", "2c", 0, 0, 0.5]], "relaxed_in": "r²SCAN+rVV10", "starting_structure": "a calculated one from the Alexandria database"}, "values": {"sites": {"Rb1": {"Vzz_1e21_V_per_m2": 0.25, "asymmetry": 0.1, "isotope": "87Rb", "quadrupole_coupling_size_MHz": 0.822, "highest_NQR_line_MHz": 0.412}, "Rb2": {"Vzz_1e21_V_per_m2": 0.22, "asymmetry": 0.75, "isotope": "87Rb", "quadrupole_coupling_size_MHz": 0.712, "highest_NQR_line_MHz": 0.388}, "Rb3": {"Vzz_1e21_V_per_m2": 0.37, "asymmetry": 0.96, "isotope": "87Rb", "quadrupole_coupling_size_MHz": 1.18, "highest_NQR_line_MHz": 0.674}, "I1": {"Vzz_1e21_V_per_m2": 3.13, "asymmetry": 0.08, "isotope": "127I", "quadrupole_coupling_size_MHz": 52.1, "highest_NQR_line_MHz": 15.6}, "I2": {"Vzz_1e21_V_per_m2": 3.34, "asymmetry": 0.07, "isotope": "127I", "quadrupole_coupling_size_MHz": 55.6, "highest_NQR_line_MHz": 16.7}, "Br": {"Vzz_1e21_V_per_m2": -1.65, "asymmetry": 0.31, "isotope": "79Br", "quadrupole_coupling_size_MHz": 12.3, "highest_NQR_line_MHz": 6.27}, "Cl": {"Vzz_1e21_V_per_m2": -0.62, "asymmetry": 0.75, "Vzz_axis": "at 58° to its shortest bond (to Rb)", "isotope": "35Cl", "quadrupole_coupling_size_MHz": 1.22, "highest_NQR_line_MHz": 0.664}}}, "ground_state": {"method": "r²SCAN+rVV10", "program": "dft", "energy_above_hull_meV_per_atom": 11, "magnetic_order": "none"}, "notes_on_the_results": {"notes": ["By Löwdin's projections, Cl's p orbital along the axis of Vzz holds 1.94 electrons, and the two across it 1.94 each on average. These counts move charge from anions to cations, so they compare only between sites with like neighbours, and to about 0.03 electron. In our tests an imbalance of under 0.2 electron followed the gradient poorly.", "Where the asymmetry is near 1, Vzz's sign and axis say little."]}, "run_times": {"this_property": ["r²SCAN+rVV10 single point with electric field gradients (12 atoms, 96 k-points): 21 s on 16 vCPUs (Intel Xeon).", "r²SCAN+rVV10 single point (12 atoms, 96 k-points): 9 s on 16 vCPUs (AMD EPYC).", "Together these used 8.0 vCPU-minutes."]}}